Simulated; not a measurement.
{"formula": "Y2TaCo2", "space_group": "Immm", "property": "magnetic ground state among collinear orders", "method": {"name": "r²SCAN", "program": "dft", "known_error": "On metals of V to Ni other than oxides and halides in our tests, it told rightly whether a magnet has a net moment or is an antiferromagnet in 82 of 96, made strong magnets' net moments 14% too large on average, and gave moments to 13 of 22 that have no magnetic order. Its competing phases and elements may have used any of our builds. Put on one zero, their energies agreed within 0.13 meV per atom in nine of ten, but about one magnetic run in fifty ended in another state."}, "notes": ["The moments are spins alone, and a site's is that within a sphere whose radius is about 0.4 of its atom's shortest bond.", "The values with spin–orbit coupling rest on a further run, with no atom moved and the spins started along c. All the others leave it out.", "r²SCAN puts the magnetic metals Cr, Fe and Co too low in energy beside many of their compounds, so one that has been made can seem unstable, most of all where that element is among its competing phases.", "Plain r²SCAN's moments in the antiferromagnetic metals that we tested were about right where the measured ones are large, but 1 to 2 μB too high where those are about 2 μB or less. Plain r²SCAN also gives moments, small or large, to many metals that have no magnetic order."], "caution": "Some of these results are doubtful; see the notes after them.", "values": {"magnetic_order": "antiferromagnetic", "kind_of_order_is_decided_in_this_method": true, "net_moment_μB_per_formula_unit": 0.0, "site_moments_μB": {"Y": [0.04, -0.04], "Co": [0.79, -0.79]}, "with_spin_orbit": {"sizes_of_spin_moments_μB": {"Co": 0.74}}, "without_it_on_the_same_k_points": {"sizes_of_spin_moments_μB": {"Co": 0.74}}, "list_of_orders": [{"order": "the ground state's order (spins opposed in none of the Co–Co pairs at 3.15 Å, all at 3.79 Å and half at 5.01 Å)", "energy_meV_per_magnetic_atom": -7.6}, {"order": "parallel spins (0.6 μB on Co)", "energy_meV_per_magnetic_atom": 0}, {"order": "spins opposed in all of the Co–Co pairs at 3.15 Å, none at 3.79 Å and half at 5.01 Å", "energy_meV_per_magnetic_atom": 3.6}, {"order": "spins opposed in none of the Co–Co pairs at 3.15 Å, none at 3.79 Å and all at 5.01 Å (0.4 μB on Co)", "energy_meV_per_magnetic_atom": 6.5}]}, "structure": {"cell": {"a": 3.856, "b": 5.451, "c": 9.23}, "sites": [["Y", "4i", 0, 0, 0.2952], ["Ta", "2b", 0, 0.5, 0.5], ["Co", "4g", 0, 0.2846, 0]], "relaxed_in": "r²SCAN", "starting_structure": "a guess, made by putting other elements into a known structure and scaling its cell"}, "ground_state": {"method": "r²SCAN", "program": "dft", "energy_above_hull_meV_per_atom": 100}, "notes_on_the_results": {"notes": ["By their coarse meshes of k-points, the list's energies can be several meV off.", "Spins are parallel out to 3.10 Å, and opposed in all of the Co–Co pairs at 3.86 Å and in all at 4.51 Å. The spins form alternating (101) layers, 3.6 Å apart.", "This is the lowest state found from 11 collinear starts. The list's distances and energies, per Co, are from rougher runs with fewer k-points, on the structure relaxed from parallel spins. With the two compared states relaxed and with the full k-points, this state lies 7.5 meV per Co below parallel spins. The list leaves out further states, from +10.5 up."]}}